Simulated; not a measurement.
{"formula": "InSbS", "space_group": "C2/m", "property": "spin–orbit splittings at the band edges", "method": {"name": "r²SCAN with spin–orbit coupling", "program": "dft", "known_error": "In our tests on 11 semiconductors with no atom heavier than tellurium, r²SCAN's split-off energies were typically 5% under the measured ones (in Carrier and Wei, arXiv:cond-mat/0403409), while its gaps are usually too narrow, and its spin splittings have had only one test against measurement (Sakano et al., arXiv:1205.3005)."}, "notes": ["The bands, and so the gap, were made self-consistent with spin–orbit coupling, with no atom moved.", "The crystal has an inversion, which with time reversal keeps every level twofold, so no band's spins are split.", "Coordinates of k are in the reciprocal axes of the conventional cell.", "The remaining notes are on the crystal's structure and ground state.", "Without spin–orbit coupling, a narrow gap in r²SCAN+rVV10 of a compound of Sb, Te, Hg or Tl can be too wide as well as too narrow."], "values": {"r²SCAN_gap_without_the_coupling_eV": 1.16, "r²SCAN_gap_with_the_coupling_eV": 1.11, "valence_top_at": "zone-boundary point k = (1, 0, −0.5)", "conduction_bottom_at": "near k = (0.52, 0, 0.16)", "valence_spin_splitting_meV": 0, "valence_spin_splitting_coefficient_α_eV_Å": 0, "conduction_spin_splitting_meV": 0, "conduction_spin_splitting_coefficient_α_eV_Å": 0}, "structure": {"cell": {"a": 12.235, "b": 3.984, "c": 7.869, "beta": 112.81}, "sites": [["In", "4i", 0.1759, 0, 0.1062], ["Sb", "4i", 0.1584, 0, 0.4481], ["S", "4i", 0.3891, 0, 0.1122]], "relaxed_in": "r²SCAN+rVV10", "starting_structure": "a calculated one from the Alexandria database"}, "ground_state": {"method": "r²SCAN+rVV10", "program": "dft", "energy_above_hull_meV_per_atom": 42, "magnetic_order": "none"}, "notes_on_the_results": {"notes": ["Without the coupling, the valence edge at the zone-boundary point k = (1, 0, −0.5) has three levels within 759 meV. With it, the second pair of levels there lies 655 meV lower than the first, and the third 1.00 eV lower. The closest fit to one threefold level has a split-off energy of 456 meV. That doesn't count as a value, since levels so far apart may be unrelated, and fit by chance.", "Without the coupling, the conduction edge isn't a threefold level that lies clear of the other bands, so it gets no split-off energy."]}, "run_times": {"this_property": ["r²SCAN single point, 2 runs (6 atoms): 5 s (60 k-points) and 12 s (240 k-points) on 4 vCPUs (Intel Xeon).", "r²SCAN single point with band energies, 4 runs (6 atoms, 60 k-points): from 4 s (bands at 28 k-points) to 15 s (bands at 114 k-points) on 4 vCPUs, summing to 28 s.", "r²SCAN+SOC single point with band energies (6 atoms, 60 k-points, with a search for the band edges): 1.8 min on 16 vCPUs (Intel Xeon).", "Together these used 32 vCPU-minutes."]}}